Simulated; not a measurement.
{"property": "how strain changes a point defect's energies", "host": "rock-salt TaC", "formula": "TaC", "defect": "Au on a site of Ta", "symbol": "Au_Ta", "method": "Plane-wave PAW DFT, in a supercell of 128 sites with 6×6×6 k-points, Methfessel–Paxton smearing of 0.2 eV and the defect's own symmetry, at 0 K and without vibrations, dispersion or spin–orbit coupling. It started on that site and was rattled and relaxed, and no other site was searched. PBEsol relaxed the atoms to 0.005 eV/Å without strain, and to 0.01 at each strain of the series. r²SCAN and RPBE each moved the atoms again, without strain. Each method has its own lattice and elastic constants, and its cutoff's middle is 390 eV in PBEsol, 450 eV in r²SCAN and 390 eV in RPBE. Each relaxed cell was searched for lower electronic states of that symmetry. A strained one starts from the unstrained structure and magnetic order, so another form may come lower under strain. Dipoles come from the stress less the perfect supercell's, averaged over the defect's own symmetry.", "known_error": "On about 4×4×4 k-points the main method (PBEsol, or RPBE in Fe, Co and Ni) missed 63 measured volumes of solutes and vacancies in elemental metals by just over 25% of their mean size on average, with every clear sign right, which narrowly fails a mark that was set beforehand. It was worst in iron and for both vacancies that were checked, whose contractions came out about twice the measured ones. No compound was checked. The series' departures from straight lines depend on the k-mesh, and are unsure.", "definitions": "Strain and stress are positive in tension. The conventional cell's a lies along x and its b in the plane of x and y, and tensors are listed as xx, yy, zz, yz, xz and xy. The elastic dipole is minus the formation energy's slope in the strain, with the atoms' chemical potentials fixed. The relaxation volume is that energy's slope in the pressure, where 1 Å³ is 6.24 meV/GPa. It's the crystal's change of volume at a fixed number of sites. An atom's listed neighbours are only its nearest, and may leave out bonds that are over about a tenth longer. Under biaxial strain the crystal is a film on the named plane with a free face, and under uniaxial stress a bar along the named direction with free sides, both by linear elasticity.", "notes": ["At a biaxial strain of +2% in PBEsol, the defect may have changed its form, as an atom moved 0.33 Å.", "At some strains the program doubted the state or energy of the defect (unfinished search for lower states)."], "host_crystal": {"space_group": "Fm-3m", "a_b_c_Å": {"PBEsol": [4.439, 4.439, 4.439], "r²SCAN": [4.462, 4.462, 4.462], "RPBE": [4.495, 4.495, 4.495]}, "volume_per_atom_Å3": {"PBEsol": 10.93, "r²SCAN": 11.1, "RPBE": 11.36}, "bulk_modulus_GPa": {"PBEsol": 341, "r²SCAN": 336, "RPBE": 310}, "elastic_constants_in_PBEsol_GPa": {"C11": 774, "C12": 125, "C44": 185}}, "structure_in_PBEsol": {"point_group_within_0.04_Å": "m-3m", "in_words": "One Au has 6 C at 2.31 to 2.32 Å, and lies on a site of Ta, which in the perfect crystal has 6 neighbours at a mean 2.22 Å.", "nearest_atoms_Å": ["Au 0.00 0.00 0.00", "C 0.00 2.31 0.00", "C 2.32 0.00 0.00", "C 0.00 0.00 -2.32", "C 0.00 0.00 2.32", "C 0.00 -2.32 0.00", "C -2.32 0.00 0.00"]}, "Bader_charges_and_volumes_in_PBEsol": "Au +0.26 e and 14.7 Å³; the perfect host's C -1.86 e and 10.9 Å³; the perfect host's Ta +1.86 e and 10.9 Å³", "elastic_dipole_eV": {"PBEsol": [8.1, 8.1, 8.1, 0.0, 0.0, 0.0], "r²SCAN": [9.2, 9.2, 9.2, 0.0, 0.0, 0.0], "RPBE": [8.8, 8.8, 8.8, 0.0, 0.0, 0.0]}, "relaxation_volume_Å3": {"PBEsol": 3.8, "r²SCAN": 4.4, "RPBE": 4.5}, "slopes_of_the_formation_energy": {"meV_per_%_of_biaxial_strain": {"(0 0 1)": {"PBEsol": -136, "r²SCAN": -151, "RPBE": -145}}, "meV_per_%_of_strain_under_uniaxial_stress": {"[1 0 0]": {"PBEsol": -58, "r²SCAN": -64, "RPBE": -61}}}, "agreement_of_the_methods": "Each of the defect's volumes and slopes has 3 methods. Of the 3 that aren't close to zero, they agree on every sign, and their range is a median 10% of the largest size.", "series_in_PBEsol": {"hydrostatic_pressure": {"volume_change_%": [-1.5, 0.0, 1.5], "pressure_GPa": [5.29, 0.0, -4.95], "defect": {"change_in_formation_energy_meV": [121, 0, -122], "mean_distance_from_Au_to_its_6_nearest_C_Å": [2.301, 2.316, 2.331]}}, "biaxial_strain_on_(0 0 1)": {"strain_%": [-2.0, -1.0, 0.0, 1.0, 2.0], "stress_GPa": [-19.39, -9.12, 0.0, 8.07, 15.18], "volume_change_per_unit_strain": 1.68, "defect": {"change_in_formation_energy_meV": [178, 114, 0, -164, -369], "mean_distance_from_Au_to_its_6_nearest_C_Å": [2.28, 2.299, 2.316, 2.351, 2.379]}}, "uniaxial_stress_along_[1 0 0]": {"strain_%": [-1.0, 0.0, 1.0], "stress_GPa": [-7.78, 0.0, 7.0], "volume_change_per_unit_strain": 0.72, "defect": {"change_in_formation_energy_meV": [46, 0, -72], "mean_distance_from_Au_to_its_6_nearest_C_Å": [2.309, 2.316, 2.323]}}}, "run_times": ["PBEsol relaxation, in the DFT code (128 atoms): 110 s on 32 vCPUs (AMD EPYC).", "PBEsol relaxation and search for lower states of the perfect supercell, in the DFT code (128 atoms): 142 s on 32 vCPUs (Intel Xeon).", "PBEsol relaxation and search for lower states, in the DFT code, in which at least one calculation stopped for want of memory (128 atoms): 1,398 s on 32 vCPUs (AMD EPYC).", "PBEsol relaxation and search for lower states, in the DFT code (128 atoms): 1,861 s on 32 vCPUs (AMD EPYC).", "PBEsol relaxations and searches for lower states under strain of the perfect supercell, in the DFT code, 3 runs (128 atoms): 517 to 1,836 s each on 32 vCPUs (AMD EPYC, Intel Xeon).", "PBEsol relaxations and searches for lower states under strain, in the DFT code, in which at least one calculation stopped for want of memory, 5 runs (128 atoms): 856 to 3,100 s each on 32 vCPUs (AMD EPYC, AMD EPYC 9755).", "PBEsol relaxations and searches for lower states under strain, in the DFT code (128 atoms): 3,679 s on 32 vCPUs (AMD EPYC).", "r²SCAN relaxation and search for lower states of the perfect supercell, in the DFT code (128 atoms): 193 s on 32 vCPUs (AMD EPYC).", "r²SCAN relaxation and search for lower states, in the DFT code (128 atoms): 988 s on 32 vCPUs (AMD EPYC 9755).", "RPBE relaxation and search for lower states of the perfect supercell, in the DFT code (128 atoms): 167 s on 32 vCPUs (Intel Xeon).", "RPBE relaxation and search for lower states, in the DFT code (128 atoms): 561 s on 32 vCPUs (AMD EPYC 9755)."]}